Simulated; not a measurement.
{"formula": "W7MoSe16", "space_group": "P-6m2", "property": "phonon spectrum", "method": {"name": "harmonic phonons by finite displacements in r²SCAN+rVV10", "program": "The DFT code for the forces and phonopy 4.13 for the interpolation, with our own scripts for the force constants and sums", "known_error": "In our tests of r²SCAN on insulators without moments, the highest optical frequency at Γ, without any longitudinal shift, was typically 1.3% from the measured one (91 crystals) and the entropy at 298 K 1.2% (62), with nine in ten within about 6 and 4%, but one soft polar mode was 30% too low."}, "notes": ["The force constants are from frozen waves at 4 distinct wavevectors, on a superlattice that is at least 13 Å across.", "The LO–TO splitting is from Born charges and ε∞ found by perturbation theory with r²SCAN.", "The sums over the modes are given whether or not the crystal survives to each temperature, and leave out anharmonicity and thermal expansion.", "An instability between the calculated wavevectors could be missed, as could a weak one to a uniform strain.", "The Debye temperature is that of a Debye spectrum with the same mean frequency, and can lie far from the usual one, which rests on the sound waves.", "The dispersion's lines are in the reciprocal axes of the conventional cell, and run from Γ up to the wave that doubles the primitive cell. A point with * is interpolated, which is least sure for the lowest branches, and can make a real mode imaginary. At ζ = 0 the longitudinal modes have their shift for that direction.", "The values leave out spin–orbit coupling."], "caution": "The crystal's structure or ground state is in some doubt; see the notes after the results.", "values": {"has_imaginary_modes": false, "highest_frequency_cm-1": 334, "optical_frequencies_at_gamma_cm-1": [22, 22, 38, 98, 99, 99, 101, 103, 103, 121, 121, 124, 127, 127, 129, 130, 130, 132, 140, 144, 144, 173, 173, 175, 175, 191, 191, 192, 194, 194, 194, 210, 210, 211, 216, 216, 217, 227, 231, 231, 232, 232, 232, 240, 241, 241, 241, 244, 244, 248, 248, 250, 254, 257, 257, 258, 258, 259, 259, 259, 265, 266, 266, 266, 280, 292, 292, 309, 333], "frequencies_at_zone_boundary_cm-1": {"A": [15, 15, 16, 16, 26, 27, 99, 100, 100, 100, 103, 103, 123, 123, 125, 125, 125, 130, 130, 130, 131, 139, 144, 144, 174, 174, 175, 175, 191, 191, 192, 194, 194, 194, 212, 212, 214, 214, 214, 214, 227, 231, 231, 232, 232, 232, 240, 241, 241, 241, 244, 244, 248, 248, 251, 253, 257, 257, 258, 258, 259, 259, 259, 265, 266, 266, 266, 280, 292, 292, 309, 334], "M": [67, 68, 69, 72, 74, 76, 78, 81, 110, 111, 112, 112, 114, 114, 114, 116, 116, 119, 122, 125, 129, 129, 137, 141, 182, 184, 186, 186, 202, 204, 205, 206, 206, 207, 209, 210, 212, 212, 216, 217, 217, 220, 221, 222, 223, 225, 225, 227, 244, 245, 245, 248, 249, 250, 253, 255, 255, 256, 256, 261, 262, 262, 263, 264, 266, 267, 279, 281, 281, 290, 295, 322], "L": [67, 68, 68, 71, 75, 76, 77, 80, 111, 111, 111, 112, 113, 113, 116, 116, 117, 117, 122, 124, 129, 129, 137, 141, 182, 185, 186, 186, 202, 204, 206, 206, 206, 208, 209, 209, 213, 214, 214, 215, 217, 221, 221, 221, 223, 225, 225, 227, 244, 245, 245, 248, 249, 249, 253, 255, 255, 256, 256, 262, 262, 262, 262, 265, 266, 266, 279, 281, 281, 290, 295, 322]}, "dispersion_cm-1": {"(ζ, 0, 0)": {"ζ = 0": [0, 0, 0, 22, 22, 38, 98, 99, 99, 101, 103, 103, 121, 121, 124, 127, 127, 129, 130, 130, 132, 140, 144, 144, 173, 173, 175, 175, 191, 191, 192, 194, 194, 194, 210, 210, 211, 216, 216, 217, 227, 231, 231, 232, 232, 232, 240, 241, 241, 241, 244, 244, 248, 248, 250, 254, 257, 257, 258, 258, 259, 259, 259, 265, 266, 266, 266, 280, 292, 292, 309, 333], "ζ = 1/4*": [28, 40, 42, 48, 66, 69, 94, 97, 104, 107, 107, 109, 110, 110, 117, 120, 123, 127, 128, 128, 130, 131, 140, 144, 176, 179, 186, 188, 189, 192, 197, 198, 200, 200, 211, 211, 214, 216, 217, 220, 221, 225, 225, 226, 227, 228, 236, 237, 242, 243, 245, 246, 246, 247, 252, 255, 257, 257, 257, 259, 260, 262, 263, 264, 264, 265, 267, 280, 291, 294, 301, 328], "ζ = 1/2": [67, 68, 69, 72, 74, 76, 78, 81, 110, 111, 112, 112, 114, 114, 114, 116, 116, 119, 122, 125, 129, 129, 137, 141, 182, 184, 186, 186, 202, 204, 205, 206, 206, 207, 209, 210, 212, 212, 216, 217, 217, 220, 221, 222, 223, 225, 225, 227, 244, 245, 245, 248, 249, 250, 253, 255, 255, 256, 256, 261, 262, 262, 263, 264, 266, 267, 279, 281, 281, 290, 295, 322]}, "(ζ, ζ, 0)": {"ζ = 0": [0, 0, 0, 22, 22, 38, 98, 99, 99, 101, 103, 103, 121, 121, 124, 127, 127, 129, 130, 130, 132, 140, 144, 144, 173, 173, 175, 175, 191, 191, 192, 194, 194, 194, 210, 210, 211, 216, 216, 217, 227, 231, 231, 232, 232, 232, 240, 241, 241, 241, 244, 244, 248, 248, 250, 254, 257, 257, 258, 258, 259, 259, 259, 265, 266, 266, 266, 280, 292, 292, 309, 333], "ζ = 1/3*": [77, 77, 79, 81, 81, 86, 92, 93, 93, 95, 96, 96, 103, 107, 114, 115, 115, 116, 125, 127, 129, 133, 144, 154, 186, 190, 190, 191, 192, 192, 205, 207, 207, 210, 210, 213, 213, 214, 214, 216, 216, 219, 219, 221, 222, 222, 223, 224, 246, 247, 247, 247, 248, 249, 251, 252, 255, 257, 259, 262, 263, 265, 266, 266, 272, 272, 274, 274, 274, 293, 294, 321], "ζ = 1/2": [67, 68, 69, 72, 74, 76, 78, 81, 110, 111, 112, 112, 114, 114, 114, 116, 116, 119, 122, 125, 129, 129, 137, 141, 182, 184, 186, 186, 202, 204, 205, 206, 206, 207, 209, 210, 212, 212, 216, 217, 217, 220, 221, 222, 223, 225, 225, 227, 244, 245, 245, 248, 249, 250, 253, 255, 255, 256, 256, 261, 262, 262, 263, 264, 266, 267, 279, 281, 281, 290, 295, 322]}, "(0, 0, ζ)": {"ζ = 0": [0, 0, 0, 22, 22, 38, 98, 99, 99, 101, 103, 103, 121, 121, 124, 127, 127, 129, 130, 130, 132, 140, 144, 144, 173, 173, 175, 175, 191, 191, 192, 194, 194, 194, 210, 210, 211, 216, 216, 217, 227, 231, 231, 232, 232, 232, 240, 241, 241, 241, 244, 244, 248, 248, 250, 254, 257, 257, 258, 258, 259, 259, 259, 265, 266, 266, 266, 280, 292, 292, 309, 334], "ζ = 1/4*": [8, 8, 14, 20, 20, 35, 98, 100, 100, 100, 103, 103, 122, 122, 125, 126, 126, 129, 130, 130, 131, 139, 144, 144, 173, 173, 175, 175, 191, 191, 192, 194, 194, 194, 211, 211, 212, 215, 215, 216, 227, 231, 231, 232, 232, 232, 240, 241, 241, 241, 244, 244, 248, 248, 250, 253, 257, 257, 258, 258, 259, 259, 259, 265, 266, 266, 266, 280, 292, 292, 309, 334], "ζ = 1/2": [15, 15, 16, 16, 26, 27, 99, 100, 100, 100, 103, 103, 123, 123, 125, 125, 125, 130, 130, 130, 131, 139, 144, 144, 174, 174, 175, 175, 191, 191, 192, 194, 194, 194, 212, 212, 214, 214, 214, 214, 227, 231, 231, 232, 232, 232, 240, 241, 241, 241, 244, 244, 248, 248, 251, 253, 257, 257, 258, 258, 259, 259, 259, 265, 266, 266, 266, 280, 292, 292, 309, 334]}}, "density_of_states": {"bin_width_cm-1": 20, "percent_of_modes": [0, 1, 2, 3, 6, 10, 9, 2, 1, 9, 14, 9, 16, 12, 4, 0, 1]}, "mean_frequency_cm-1": 192, "mean_frequency_by_element_cm-1": {"W": 168, "Mo": 238, "Se": 200}, "debye_temperature_of_the_mean_frequency_K": 368, "widest_gap_cm-1": 19, "branch_groups": [{"branches": 24, "range_cm-1": [0, 154], "kinetic_energy_percent": {"W": 50, "Se": 45}}, {"branches": 47, "range_cm-1": [173, 309], "kinetic_energy_percent": {"Se": 78, "W": 19}}, {"branches": 1, "range_cm-1": [321, 334], "kinetic_energy_percent": {"Mo": 60, "Se": 35}}], "zero_point_energy_meV_per_atom": 35.7, "vibrational_free_energy_meV_per_atom": {"50 K": 35, "100 K": 32, "200 K": 16, "298 K": -10, "600 K": -134, "1000 K": -356}, "vibrational_entropy_J_per_K_mol_atoms": {"50 K": 2.6, "100 K": 9.0, "200 K": 21.4, "298 K": 30.2, "600 K": 46.9, "1000 K": 59.5}, "isochoric_heat_capacity_J_per_K_mol_atoms": {"50 K": 5.3, "100 K": 13.8, "200 K": 21.0, "298 K": 23.0, "600 K": 24.5, "1000 K": 24.8}, "isochoric_specific_heat_at_298_K_J_per_g_K": 0.209, "mean_on_site_force_constant_N_per_m": {"W": 374, "Mo": 366, "Se": 203}, "rms_displacement_along_one_axis_at_298_K_Å": {"W": 0.066, "Mo": 0.066, "Se": 0.074}, "rms_displacement_along_one_axis_at_0_K_Å": {"W": 0.027, "Mo": 0.031, "Se": 0.036}, "rms_displacement_by_axis_at_298_K_Å": {"W": {"c": 0.075, "perpendicular to c": 0.061}, "Mo": {"c": 0.075, "perpendicular to c": 0.061}, "Se": {"c": 0.079, "perpendicular to c": 0.072}}}, "structure": {"cell": {"a": 6.602, "c": 13.143}, "sites": [["W", "1a", 0, 0, 0], ["W", "3j", 0.5, 0.5, 0], ["W", "3k", 0.8327, 0.1673, 0.5], ["Mo", "1d", "1/3", "2/3", 0.5], ["Se", "2g", 0, 0, 0.3737], ["Se", "2h", "1/3", "2/3", 0.1267], ["Se", "6n", 0.5001, 0.4999, 0.3734], ["Se", "6n", 0.8333, 0.1667, 0.1267]], "relaxed_in": "r²SCAN+rVV10", "starting_structure": "an ordered model of a disordered alloy, made by putting other elements into a structure from the Materials Project or the Crystallography Open Database and relaxing it with the learned potential PET-OMat"}, "ground_state": {"method": "r²SCAN+rVV10", "program": "dft", "energy_above_hull_meV_per_atom": 0, "magnetic_order": "none"}, "notes_on_the_results": {"notes": ["The optical frequencies at Γ are without the shift of the longitudinal modes, which takes none above the highest.", "The zone's boundary is listed only where a wave doubles the cell. The softest mode there has 54% of its kinetic energy on W and 46% on Se, and moves the atoms mostly perpendicular to c.", "The remaining notes are on the crystal's structure and ground state.", "At its size, the gap in r²SCAN+rVV10 is typically 20 to 40% too narrow, by our tests, and can be under half the real one."]}, "run_times": {"this_property": ["r²SCAN+rVV10 single point, 73 runs: from 41 s to 3.9 min (both of those: 24 atoms, 144 k-points) on 16 vCPUs, summing to 3.1 h.", "r²SCAN DFPT permittivity and Born charges with their ground state (24 atoms, 75 k-points, further k-points of its own for the field's response): 4.0 min on 4 vCPUs (AMD EPYC 9R45).", "phonopy, phonon spectrum and thermal properties from given force constants (24 atoms): 3 s on 4 vCPUs (AMD EPYC).", "phonopy, phonon density of states from given force constants (24 atoms): 2 s on 4 vCPUs (Intel Xeon).", "phonopy, phonon dispersion from given force constants (24 atoms): 2 s on 4 vCPUs (Intel Xeon).", "Together these used 50 vCPU-hours."]}}